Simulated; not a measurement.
{"formula": "Sc4MgZn3", "space_group": "R-3m", "property": "optical response and colour of a metal", "method": {"name": "r²SCAN", "program": "dft", "known_error": "In our tests on 21 metals, its reflectance near 633 nm missed the measured one by 4 percentage points in the median, but by 19 to 28 in copper, TiN and AuAl₂, and in an earlier test by 38 in VN."}, "notes": ["The spectrum is that of independent particles, without local fields or spin–orbit coupling. The free electrons' damping isn't calculated, but taken as 0.1 eV. The transitions between bands are smeared by 0.1 eV, and their lifetimes, which would smooth peaks and dips, are left out.", "A reflectance is a flat surface's at normal incidence, and the colour is that of its mirror reflection in daylight. They and ε are means over polarisations. The film is free-standing and has that mean ε, and the sunlight is AM1.5G. The sphere is far smaller than the wavelength, and a value for a range is a mean over photon energy.", "The lowest plasmon is taken as the first energy at which ε₁ rises through zero with an ε₂ under 2, or under 5 if that zero is sharp. The strongest peak of energy loss can lie far higher. Over 8 eV ε₁ often grazes zero, so the plasmon can be many eV wide, and another zero could have counted. Its energy hasn't been tested against measurement."], "structure": {"cell": {"a": 4.792, "c": 23.492}, "sites": [["Sc", "6c", 0, 0, 0.1305], ["Sc", "6c", 0, 0, 0.3814], ["Mg", "3a", 0, 0, 0], ["Zn", "3b", 0, 0, 0.5], ["Zn", "6c", 0, 0, 0.2569]], "relaxed_in": "r²SCAN", "starting_structure": "a calculated one from the Alexandria database"}, "values": {"unscreened_plasma_energy_of_free_electrons_eV": 3.34, "polarisation_of_plasmon_and_onset": "none, as they are those of the mean ε", "lowest_plasmon_eV": 12.92, "interband_onset_eV": null, "reflectance_percent": {"450 nm": 53, "550 nm": 50, "633 nm": 51, "650 nm": 51}, "permittivity_at_633_nm": {"ε1": 1.3, "ε2": 18}, "interband_ε2": {"0.5 eV": 21, "0.75 eV": 7.5, "1 eV": 14, "1.25 eV": 21, "1.5 eV": 21, "2 eV": 18, "3 eV": 10, "5 eV": 7.6}, "colour_CIELAB": {"L*": 76, "a*": 1, "b*": -2, "C*": 2}, "sunlight_absorbed_by_an_opaque_piece_percent": 47, "daylight_through_a_10_nm_film_percent": 27, "width_of_hyperbolic_range_eV": 0.0, "absorption_of_a_small_sphere_in_water_um2_per_um3": {"400 to 700 nm": 18, "700 to 1350 nm": 6.4}, "mean_interband_ε2_from_800_to_2500_nm": 15}, "ground_state": {"method": "r²SCAN", "program": "dft", "energy_above_hull_meV_per_atom": 12, "magnetic_order": "none"}, "notes_on_the_results": {"notes": ["The free electrons' plasma energy is 3.34 eV (3.3 across c and 3.4 along c). The mean ε₁ first rises through zero at 0.90 eV, but with an ε₂ of 10 that is too damped to count as a plasmon. The lowest zero that is sharp, or has little loss, is the plasmon at 12.92 eV.", "Up to 8 eV, the mean ε₂ of the transitions between bands has local peaks of 21 at 1.4 eV and 12 at 5.8 eV. It is already over 1 at 0.3 eV, the lowest energy that is looked at, so no onset is given. A clear window, in which it stays under 1 just above the plasmon, is looked for only where the plasmon lies under 5 eV.", "Between 0.5 and 5 eV, a small sphere of it in water absorbs with its most prominent peak at 3.76 eV, where its cross-section for each volume is 54 μm² per μm³ and ε is −0.84 + 5.6i for the polarisation that absorbs most. The sphere's plasmon needs ε₁ near −3.5 and a small ε₂.", "From 2.06 eV to 2.44 eV, ε₁ is negative for one polarisation and positive for another. But to count as hyperbolic it has to be larger in size than ε₂ in both, and no such range is 0.05 eV wide. Within that stretch it comes nearest at 2.35 eV, where ε is −0.70 + 15i across c and 0.77 + 17i along c.", "The remaining notes are on the crystal's structure and ground state.", "Another structure of this formula, one built by analogy with a form of Sc₄CoZn₃, in space group P4/mmm, lies 7 meV per atom below the crystal."]}, "run_times": {"this_property": ["r²SCAN single point with independent-particle optics (8 atoms, 500 k-points, 112 bands, k·p interpolation between the k-points): 89 s on 4 vCPUs (Intel Xeon)."]}}